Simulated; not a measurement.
{"formula": "CsLiNpBr5", "space_group": "C2/c", "property": "magnetic ordering temperature, exchange couplings and magnons", "method": {"name": "r²SCAN+U (U = 1 eV on Np) fit to collinear orders' energies, with a classical Monte Carlo", "program": "The DFT code and UppASD 6.0.2", "known_error": "Our tests had too few crystals with such spins to give its error."}, "notes": ["These values belong to the calculated collinear order, which may well not be the real one, and another order would have others.", "The couplings are from the energies of collinear orders, with the relaxed crystal held. 13 runs were made, in cells of up to 32 atoms. The k-meshes have 8 to 18 points.", "The Curie–Weiss temperature is much rougher than an ordering temperature, and can have the wrong sign where couplings compete.", "With the same couplings, quantum spins S would have mean-field and Curie–Weiss temperatures (S + 1)/S times as large as these classical ones.", "With a U the couplings and magnons may still be too strong. Classical spins order too low, which can hide that in the temperature.", "The remaining notes are on the crystal's structure and ground state.", "The ground state's moments on neptunium are the spins alone, without the orbital moments that spin–orbit coupling brings. The real moments on neptunium, and their order, may be quite different, or they may vanish.", "With spin–orbit coupling a gap in r²SCAN+U is usually too narrow, so it needn't be nearer the real one than the gap without.", "r²SCAN+U can choose the wrong magnetic order, or give one to a crystal that really has none."], "caution": "Some of these results are doubtful; see the notes after them.", "values": {"neel_temperature_K": null}, "structure": {"cell": {"a": 9.605, "b": 13.124, "c": 10.764, "beta": 111.92}, "sites": [["Cs", "4e", 0, 0.3524, 0.25], ["Li", "4e", 0, 0.6928, 0.25], ["Np", "4a", 0, 0, 0], ["Br", "4e", 0, 0.0823, 0.25], ["Br", "8f", 0.1041, 0.2019, 0.6055], ["Br", "8f", 0.1953, 0.4241, 0.9262]], "relaxed_in": "r²SCAN+U (U = 1 eV on Np)", "starting_structure": "a calculated one from the Alexandria database"}, "ground_state": {"method": "r²SCAN+U", "program": "dft", "energy_above_hull_meV_per_atom": 37, "magnetic_order": "antiferromagnetic"}, "notes_on_the_results": {"notes": ["Because of the f moments of Np, none of the figures below is given as a value.", "They are fitted to E = −Σ J e·e over pairs of unit vectors, so a positive J favours parallel spins. There are 5 couplings, out to 9.1 Å, which take in those of longer bonds. Of the couplings, 1 is too small to tell from none, and taken as none. The fit misses the energies by 0.00 meV per spin, where those energies span 0.74 meV per spin. The spins are Np 4.0 μB, by the orders' net moments. Spin–orbit coupling is left out, and the functional describes the f moments of Np badly, so what follows may be far from the truth.", "The chief couplings in meV, each with the first atom's number of such neighbours and how their spins lie: Np–Np −0.35 (2 at 5.38 Å, opposed), +0.02 (2 at 8.13 Å, parallel), 0.00 (4 at 8.71 Å, opposed), +0.01 (2 at 9.09 Å, opposed).", "All of one atom's couplings add up to: Np +0.73 meV. In such a sum each counts as positive where it favours this order. In the model, parallel spins lie 0.68 meV per spin above this order, with the structure held.", "Cooled in UppASD, the model ends in a spiral or canted state, under 0.01 meV per spin below this order. That gain is 0.5% of the cooled state's energy. In that state the Np–Np pairs at 8.13 Å that are parallel in this order have a mean cosine of +0.62, and the Np–Np pairs at 9.09 Å that are opposed in this order have a mean cosine of +0.22. The gain is under twice what the fit misses its own energies by, so it doesn't show which state is really lower.", "In a classical Monte Carlo (UppASD) the cooled state orders at 0.61 K, against 2.8 K in mean field. That state isn't the collinear order that was calculated, but is nearly level with it and has no net moment either. The Curie–Weiss temperature is −2.4 K for these classical spins."]}, "run_times": {"this_property": ["r²SCAN+U single point, 12 runs (spin-polarised): from 31 s (16 atoms, 18 k-points) to 2.5 min (32 atoms, 12 k-points) on 16 vCPUs, summing to 17 min.", "r²SCAN+U single point (16 atoms, 18 k-points, spin-polarised): 2.5 min on 4 vCPUs (Intel Xeon).", "UppASD, classical Heisenberg Monte Carlo temperature scan with the model's ground state (2 spins and 10 couplings per cell, supercells of some thousands of spins): 15 s on 16 vCPUs (AMD EPYC).", "Together these used 4.8 vCPU-hours."]}}